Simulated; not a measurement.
{"formula": "Sc3CuZn3", "space_group": "Imm2", "property": "relaxed structure and formation energy", "method": {"name": "r²SCAN", "program": "dft", "known_error": "On alloys and other crystals with few anions or none in our tests, it missed measured formation enthalpies by 0.05 eV per atom and volumes by 1.5% on average. Its competing phases and elements may have used any of our builds. Put on one zero, their energies agreed within 0.13 meV per atom in nine of ten, but about one magnetic run in fifty ended in another state."}, "notes": ["A learned potential took the relaxation's first steps, and DFT finished it. No distortion of lower symmetry was looked for, except any that an order of spins or orbitals brings, so the crystal may be unstable against one.", "The hull is built from a list of measured and predicted phases of these elements, in the same method. Most of those were relaxed by a learned potential and then loosely by DFT, which in a few left the potential's cell as it was.", "In our tests the cohesive energies of 22 transition metals missed by 0.4 eV per atom on average, and a compound carries its elements' errors in proportion.", "The states at the Fermi level are averaged over about 0.1 eV.", "A label such as Sc1 counts that element's sites, in the structure's order.", "The formation energy is relative to hcp Sc (ferromagnetic in r²SCAN, unlike the real metal; the moments lower that metal by about 40 meV per Sc atom), fcc Cu and hcp Zn.", "Our list of phases has no other structure of this formula, so none was compared."], "caution": "Some of these results are doubtful; see the notes after them.", "structure": {"cell": {"a": 3.264, "b": 4.262, "c": 18.035}, "sites": [["Sc", "2a", 0, 0, 0], ["Sc", "2a", 0, 0, 0.3882], ["Sc", "2b", 0, 0.5, 0.1861], ["Cu", "2b", 0, 0.5, 0.6237], ["Zn", "2a", 0, 0, 0.5505], ["Zn", "2a", 0, 0, 0.8322], ["Zn", "2b", 0, 0.5, 0.7569]], "relaxed_in": "r²SCAN", "before_relaxation": {"source": "a calculated one from the Alexandria database", "space_group": "Imm2", "cell": {"a": 3.276, "b": 4.325, "c": 18.113}, "sites": [["Sc", "2a", 0, 0, 0], ["Sc", "2a", 0, 0, 0.3903], ["Sc", "2b", 0, 0.5, 0.1875], ["Cu", "2b", 0, 0.5, 0.6245], ["Zn", "2a", 0, 0, 0.5509], ["Zn", "2a", 0, 0, 0.8353], ["Zn", "2b", 0, 0.5, 0.7587]]}}, "values": {"formation_energy_eV_per_atom": -0.318, "energy_above_hull_meV_per_atom": 59, "cohesive_energy_eV_per_atom": 3.23, "band_gap_eV": 0.0, "states_at_fermi_level_per_eV_per_atom": 0.69, "unenhanced_sommerfeld_coefficient_mJ_per_K2_per_mol_of_atoms": 1.63, "density_g_per_cm3": 5.22, "volume_Å3_per_atom": 17.92, "magnetic_order": "ferromagnetic", "kind_of_order_is_decided_in_this_method": true, "net_moment_μB_per_formula_unit": 0.77, "dimensions_of_bonding": 3, "is_polar": true, "nearest_neighbours_Å": {"Cu–Zn": 2.4, "Zn–Zn": 2.53, "Sc–Cu": 2.76, "Sc–Zn": 2.83}, "neighbours": {"Sc1": "2 Cu at 2.76 Å, 5 Zn (4 at 2.83 and 1 at 3.03 Å) and 6 Sc (2 at 3.26 and 4 at 3.36 Å)", "Sc2": "7 Zn (4 at 2.87, 2 at 2.88 and 1 at 2.93 Å) and 6 Sc (2 at 3.26 and 4 at 3.36 Å)", "Sc3": "4 Cu at 2.91 Å, 8 Zn (2 at 2.94, 4 at 2.97 and 2 at 3.10 Å) and 2 Sc at 3.26 Å", "Cu": "3 Zn (1 at 2.40 and 2 at 2.51 Å) and 6 Sc (2 at 2.76 and 4 at 2.91 Å)", "Zn1": "2 Cu at 2.51 Å (116° apart) and 7 Sc (4 at 2.83, 1 at 2.93 and 2 at 2.94 Å)", "Zn2": "4 Zn (2 at 2.53 and 2 at 3.26 Å, the nearest two 115° apart) and 7 Sc (4 at 2.87, 1 at 3.03 and 2 at 3.10 Å)", "Zn3": "1 Cu at 2.40 Å, 2 Zn at 2.53 Å and 6 Sc (2 at 2.88 and 4 at 2.97 Å)"}, "shortest_distances_of_other_pairs_Å": {"Cu–Cu": 3.26}, "lowest_mixture_of_other_formulas": [{"formula": "ScZn", "space_group": "Pm-3m", "share_of_atoms": 0.571, "formation_energy_eV_per_atom": -0.407, "structure_is_from": "the Materials Project"}, {"formula": "ScCuZn", "space_group": "P-62m", "share_of_atoms": 0.429, "formation_energy_eV_per_atom": -0.338, "structure_is_from": "OQMD"}], "energy_above_that_mixture_meV_per_atom": 59}, "notes_on_the_results": {"notes": ["DFT often gives a metal weak moments that the real one lacks, so this one's may not be real."]}, "run_times": {"relaxation_and_ground_state": ["The learned potential PET-MAD, first guess at the structure, which DFT may not use (7 atoms): 12 s on 4 vCPUs (AMD EPYC).", "r²SCAN single point, 7 runs (7 atoms): from 14 s (336 k-points, light settings) to 34 s (392 k-points, spin-polarised, light settings) on 4 vCPUs (AMD EPYC), summing to 3.1 min.", "r²SCAN single point, 11 runs (spin-polarised): from 23 s (7 atoms, 720 k-points) to 62 s (14 atoms, 144 k-points, light settings) on 16 vCPUs (AMD EPYC), summing to 7.0 min.", "r²SCAN relaxation, 2 runs (spin-polarised, 5 steps): 27 s (7 atoms, 400 k-points) and 77 s (14 atoms, 360 k-points) on 16 vCPUs (AMD EPYC).", "r²SCAN single point with band energies (7 atoms, 720 k-points, bands at 282 k-points, spin-polarised): 33 s on 16 vCPUs (AMD EPYC).", "Together these used 2.7 vCPU-hours."]}}